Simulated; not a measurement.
{"formula": "Ho2Cu(SO4)2(TeO3)2", "space_group": "P-1", "property": "Bader charges", "method": {"name": "r²SCAN+U (U = 3 eV on Cu), with Bader's analysis of the density", "program": "our DFT code", "known_error": "In our tests on ten compounds of lanthanides with 4f in the core, our DFT code's charge on the lanthanide was 0.03 to 0.08 e higher than VASP's, and no other element's differed by more."}, "notes": ["Sites are numbered by element in the order of the structure's list, and are given only where an element's atoms differ by 0.05 e or more.", "A Bader charge is not an oxidation state: in a salt it's usually smaller, and in an alloy it also counts how the atoms share the space.", "Our own script averages the atoms' charges, and gives any maximum of the density on a bond between two like atoms of a non-metal or metalloid to those atoms.", "The values leave out spin–orbit coupling.", "The remaining notes are on the crystal's structure and ground state.", "Ho is calculated as trivalent, with its 4f electrons held in the core, so their moment and levels are left out. Its PAW file is pslibrary's, regenerated with an added f projector that was set by agreement with VASP.", "VASP's runs for spin–orbit coupling didn't start from the ground state's filling of the orbitals, and with a U they may have ended in others.", "In our tests on ten oxides and oxychlorides of divalent Cu, the gap in r²SCAN with a U missed measured ones by 0.4 eV on average, and was from 1.0 too narrow to 0.4 too wide.", "The ground state's values with spin–orbit coupling are our DFT code's without it, plus the changes that VASP finds in r²SCAN+U, since our DFT code can't add it with our PAW files that hold 4f electrons in the core.", "r²SCAN+U can choose the wrong magnetic order, or give one to a crystal that really has none."], "values": {"mean_charges_e": {"Ho": 2.32, "Cu": 1.27, "Te": 2.43, "S": 4.09, "O": -1.35}, "charges_of_unlike_sites_e": {"O1": -1.42, "O2": -1.42, "O3": -1.43, "O4": -1.28, "O5": -1.24, "O6": -1.25, "O7": -1.44}, "mean_basin_volumes_Å3": {"Ho": 12.8, "Cu": 8.8, "Te": 17.9, "S": 3.5, "O": 14.3}}, "structure": {"cell": {"a": 5.155, "b": 7.807, "c": 8.085, "alpha": 62.57, "beta": 74.01, "gamma": 85.19}, "sites": [["Ho", "2i", 0.0671, 0.2506, 0.5205], ["Cu", "1a", 0, 0, 0], ["Te", "2i", 0.4918, 0.7267, 0.1547], ["S", "2i", 0.2562, 0.7471, 0.7497], ["O", "2i", 0.1451, 0.5846, 0.739], ["O", "2i", 0.1412, 0.7456, 0.9368], ["O", "2i", 0.1768, 0.9222, 0.592], ["O", "2i", 0.2516, 0.5587, 0.39], ["O", "2i", 0.2513, 0.9274, 0.1588], ["O", "2i", 0.2723, 0.1878, 0.7534], ["O", "2i", 0.4476, 0.2609, 0.2874]], "relaxed_in": "r²SCAN+U (U = 3 eV on Cu)", "starting_structure": "a measured one from the Crystallography Open Database"}, "ground_state": {"method": "r²SCAN+U", "program": "our DFT code", "energy_above_hull_meV_per_atom": 0, "magnetic_order_without_4f_moments": "antiferromagnetic"}, "run_times": {"this_property": ["Our DFT code, r²SCAN+U single point with Bader charges (42 atoms, 96 k-points, spin-polarised): 1.8 min on 16 vCPUs (AMD EPYC)."]}}